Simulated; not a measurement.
{"formula": "YPd2Au", "space_group": "P4/mmm", "property": "plasma frequency and Fermi velocity", "method": {"name": "r²SCAN", "program": "The DFT code and BoltzTraP2 26.3.1", "known_error": "In our tests on 28 metals, its plasma frequencies missed the measured ones by 13% in the median and were mostly too high, most of all in the magnets Fe and FeSn, at 1.7 and 2.6 times the measured."}, "notes": ["BoltzTraP2 interpolated the bands from 252 irreducible k-points. The sums over the Fermi surface are at 300 K, without spin–orbit coupling. The plasma frequency is Drude's, unscreened. All electrons are taken to have one mean free path λ, which isn't calculated. Correlations that make electrons heavier are left out."], "values": {"plasma_frequency_eV": 3.31, "rms_fermi_velocity_1e5_m_per_s": 6.5, "resistivity_times_mean_free_path_1e-16_ohm_m2": 33.7, "lowest_plasma_frequency_eV": 3.27, "highest_plasma_frequency_eV": 3.33, "resistivity_times_mean_free_path_along_best_axis_1e-16_ohm_m2": 32.9, "resistivity_times_mean_free_path_along_worst_axis_1e-16_ohm_m2": 34.1}, "structure": {"cell": {"a": 4.21, "c": 4.018}, "sites": [["Y", "1a", 0, 0, 0], ["Pd", "2e", 0, 0.5, 0.5], ["Au", "1c", 0.5, 0.5, 0]], "relaxed_in": "r²SCAN", "starting_structure": "a calculated one from the Alexandria database"}, "ground_state": {"method": "r²SCAN", "program": "dft", "energy_above_hull_meV_per_atom": 10, "magnetic_order": "none"}, "notes_on_the_results": {"notes": ["The plasma frequency is 3.33 eV in the ab plane and 3.27 along c, with a root mean square of 3.31. On their own k-mesh, these sums have 0.18 states per eV and atom at the Fermi level.", "The resistivity times λ is 34.1 × 10⁻¹⁶ Ω m² in the ab plane and 32.9 along c, with a harmonic mean of 33.7."]}, "run_times": {"this_property": ["r²SCAN single point with band energies, 3 runs (4 atoms, 588 k-points): from 8 s (bands at 252 k-points) to 11 s (bands at 320 k-points) on 4 vCPUs (AMD EPYC), summing to 28 s.", "BoltzTraP2, band interpolation and Boltzmann transport, 2 runs (4 atoms, 3 bands): 9 s (112 irreducible k-points) and 9 s (252 irreducible k-points) on 4 vCPUs.", "Together these used 3.1 vCPU-minutes."]}}